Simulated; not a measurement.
{"formula": "Ca5(BO3)3F", "space_group": "Cm", "property": "formation and cohesive energy", "units": {"formation energy": "eV per atom", "cohesive energy": "eV per atom"}, "notes": ["The measured volume is a single paper's, mostly at room temperature, and other papers' can differ from it by 1 or 2%.", "These energies are for 0 K, without zero-point motion, and without spin–orbit coupling unless their method names it.", "The starting structure is a measured one from the Crystallography Open Database, with 18 atoms in the primitive cell.", "A method without structure_from relaxed the crystal itself. Its time sums all of its runs on this crystal, with any search of magnetic orders. A method with structure_from starts from that ground state, whose runs its time leaves out, and so does one with relaxed_again_from, which then relaxes the crystal by its own method. Runs on elements and free atoms, which many crystals share, are mostly left out too. Machines differ, so like runs' times can differ severalfold. K-points are counted before symmetry."], "calculated": {"the local density approximation": [{"method": "LDA", "program": "our DFT code", "notes": ["Its PAW files were made for PBE, and in tests two programs' LDA formation energies typically differed by 0.01 eV per atom, and by 0.02 in oxides."], "values": {"formation energy": -3.313}, "volume_above_measured_percent": -5.2, "vCPU_hours": 0.21, "longest_run": "Our DFT code, LDA single point with band energies (18 atoms, 48 k-points, bands at 96 k-points): 33 s on 16 vCPUs (Intel Xeon)"}], "GGAs": [{"method": "BLYP", "program": "our DFT code", "values": {"formation energy": -3.167}, "volume_above_measured_percent": 5.1, "vCPU_hours": 0.13, "longest_run": "Our DFT code, BLYP single point (18 atoms, 180 k-points): 22 s on 4 vCPUs (AMD EPYC)"}, {"method": "PBE", "program": "VASP 6.6.1", "values": {"formation energy": -3.0}, "volume_above_measured_percent": 2.5}, {"method": "PBE", "program": "our DFT code", "values": {"formation energy": -2.997}, "volume_above_measured_percent": 2.7, "vCPU_hours": 0.11, "longest_run": "Our DFT code, PBE single point (18 atoms, 180 k-points): 20 s on 4 vCPUs (AMD EPYC)"}, {"method": "PBEsol", "program": "our DFT code", "values": {"formation energy": -3.056}, "volume_above_measured_percent": -1.3, "vCPU_hours": 0.11, "longest_run": "Our DFT code, PBEsol single point (18 atoms, 48 k-points, spin-polarised): 20 s on 4 vCPUs (AMD EPYC)"}, {"method": "PBEsol", "program": "VASP 6.6.1", "values": {"formation energy": -3.062}, "volume_above_measured_percent": -1.4}, {"method": "revPBE", "program": "our DFT code", "values": {"formation energy": -2.864}, "volume_above_measured_percent": 5.9, "vCPU_hours": 0.12, "longest_run": "Our DFT code, revPBE single point (18 atoms, 180 k-points): 21 s on 4 vCPUs (AMD EPYC)"}, {"method": "RPBE", "program": "our DFT code", "values": {"formation energy": -2.855}, "volume_above_measured_percent": 6.9, "vCPU_hours": 0.16, "longest_run": "Our DFT code, RPBE single point (18 atoms, 48 k-points, spin-polarised): 23 s on 4 vCPUs (AMD EPYC)"}], "GGAs with dispersion forces": [{"method": "BEEF-vdW", "program": "VASP 6.6.1", "values": {"formation energy": -3.065}, "volume_above_measured_percent": 4.0}, {"method": "optB86b-vdW", "program": "VASP 6.6.1", "values": {"formation energy": -3.174}, "volume_above_measured_percent": -0.3}, {"method": "optB88-vdW", "program": "VASP 6.6.1", "values": {"formation energy": -3.272}, "volume_above_measured_percent": 0.1}, {"method": "PBE+D3", "program": "our DFT code", "values": {"formation energy": -3.071}, "volume_above_measured_percent": 0.1, "vCPU_hours": 0.1, "longest_run": "Our DFT code, PBE+D3 single point (18 atoms, 192 k-points): 20 s on 4 vCPUs (AMD EPYC)"}, {"method": "rev-vdW-DF2", "program": "VASP 6.6.1", "values": {"formation energy": -3.166}, "volume_above_measured_percent": 0.0}, {"method": "revPBE+D3", "program": "our DFT code", "values": {"formation energy": -3.006}, "volume_above_measured_percent": 0.6, "vCPU_hours": 0.13, "longest_run": "Our DFT code, revPBE+D3 single point (18 atoms, 192 k-points): 20 s on 4 vCPUs (AMD EPYC)"}, {"method": "rVV10", "program": "VASP 6.6.1", "values": {"formation energy": -3.188}, "volume_above_measured_percent": 1.2}, {"method": "vdW-DF-cx", "program": "VASP 6.6.1", "values": {"formation energy": -3.112}, "volume_above_measured_percent": -0.6}, {"method": "vdW-DF2", "program": "VASP 6.6.1", "values": {"formation energy": -3.34}, "volume_above_measured_percent": 4.8}, {"method": "vdW-DF3-opt2", "program": "VASP 6.6.1", "values": {"formation energy": -3.196}, "volume_above_measured_percent": -0.7}], "meta-GGAs": [{"method": "LAK", "program": "VASP 6.6.1", "values": {"formation energy": -3.243}, "volume_above_measured_percent": 0.6}, {"method": "MS2", "program": "VASP 6.6.1", "values": {"formation energy": -3.052}, "volume_above_measured_percent": -0.1}, {"method": "revTPSS", "program": "VASP 6.6.1", "notes": ["In our tests this functional took one or more elements, which it isn't run on, to energies that seem too low by over 0.1 eV per atom. A compound could do the same."], "values": {"formation energy": -3.007}, "volume_above_measured_percent": 0.8}, {"method": "r²SCAN", "program": "our DFT code", "values": {"formation energy": -3.233, "cohesive energy": 6.31}, "volume_above_measured_percent": -0.2, "vCPU_hours": 0.31, "longest_run": "Our DFT code, r²SCAN single point with band energies (18 atoms, 48 k-points, bands at 94 k-points): 40 s on 16 vCPUs (Intel Xeon)"}, {"method": "r²SCAN", "program": "VASP 6.6.1", "values": {"formation energy": -3.237, "cohesive energy": 6.29}, "volume_above_measured_percent": -0.4}, {"method": "r²SCAN", "program": "ABINIT 10.8.3", "notes": ["With this program's PAW files, the formation energies of some oxides, nitrides and fluorides lay 0.04 to 0.07 eV per atom from another program's in tests."], "values": {"formation energy": -3.227}, "volume_above_measured_percent": -0.3}, {"method": "r²SCAN+D3", "program": "our DFT code", "values": {"formation energy": -3.272}, "volume_above_measured_percent": -1.4, "vCPU_hours": 0.2, "longest_run": "Our DFT code, r²SCAN+D3 single point (18 atoms, 48 k-points, spin-polarised): 19 s on 4 vCPUs (AMD EPYC)"}, {"method": "r²SCAN+D4", "program": "our DFT code", "values": {"formation energy": -3.258}, "volume_above_measured_percent": -1.0, "vCPU_hours": 0.16, "longest_run": "Our DFT code, r²SCAN+D4 single point (18 atoms, 48 k-points, spin-polarised): 19 s on 4 vCPUs (AMD EPYC)"}, {"method": "r²SCAN+rVV10", "program": "our DFT code", "values": {"formation energy": -3.274, "cohesive energy": 6.41}, "volume_above_measured_percent": -1.3, "vCPU_hours": 0.24, "longest_run": "Our DFT code, r²SCAN+rVV10 single point (18 atoms, 192 k-points): 16 s on 16 vCPUs (Intel Xeon)"}, {"method": "SCAN", "program": "VASP 6.6.1", "values": {"formation energy": -3.261}, "volume_above_measured_percent": -1.1}], "hybrid functionals": [{"method": "B3LYP", "program": "our DFT code", "values": {"formation energy": -3.292}, "volume_above_measured_percent": 2.5, "vCPU_hours": 0.42, "longest_run": "Our DFT code, B3LYP relaxation (18 atoms, 15 k-points, 6 steps): 30 s on 16 vCPUs (Intel Xeon)"}, {"method": "HSE06", "program": "our DFT code", "values": {"formation energy": -3.095}, "volume_above_measured_percent": 0.5, "vCPU_hours": 0.46, "longest_run": "Our DFT code, HSE06 relaxation (18 atoms, 15 k-points, 5 steps): 29 s on 16 vCPUs (Intel Xeon)"}, {"method": "HSE06", "program": "VASP 6.6.1", "values": {"formation energy": -3.1}, "volume_above_measured_percent": 0.3}, {"method": "HSE06+D3", "program": "our DFT code", "values": {"formation energy": -3.181}, "volume_above_measured_percent": -2.4, "vCPU_hours": 0.53, "longest_run": "Our DFT code, HSE06+D3 relaxation (18 atoms, 15 k-points, 5 steps): 32 s on 16 vCPUs (Intel Xeon)"}, {"method": "HSEsol", "program": "our DFT code", "values": {"formation energy": -3.162}, "volume_above_measured_percent": -2.4, "vCPU_hours": 1.1, "longest_run": "Our DFT code, HSEsol relaxation (18 atoms, 15 k-points, 5 steps): 2.2 min on 16 vCPUs (Intel Xeon)"}, {"method": "PBE0", "program": "our DFT code", "values": {"formation energy": -3.108}, "volume_above_measured_percent": 0.4, "vCPU_hours": 0.44, "longest_run": "Our DFT code, PBE0 relaxation (18 atoms, 15 k-points, 5 steps): 32 s on 16 vCPUs (AMD EPYC)"}, {"method": "r²SCAN0", "program": "our DFT code", "values": {"formation energy": -3.271}, "volume_above_measured_percent": -1.2, "vCPU_hours": 0.54, "longest_run": "Our DFT code, r²SCAN0 relaxation (18 atoms, 15 k-points, 5 steps): 30 s on 16 vCPUs (Intel Xeon)"}, {"method": "r²SCANh", "program": "our DFT code", "values": {"formation energy": -3.25}, "volume_above_measured_percent": -0.6, "vCPU_hours": 0.45, "longest_run": "Our DFT code, r²SCAN single point (18 atoms, 48 k-points, spin-polarised): 28 s on 4 vCPUs (AMD EPYC)"}]}, "without_a_value": [{"methods": ["AM05 in VASP"], "why": "It ran, and gave no value of this that we count. Its report says: Elemental O couldn't be calculated in AM05, so there is no formation energy."}, {"methods": ["r²SCAN-L in VASP"], "why": "Our set-up doesn't run it."}, {"methods": ["OFR2 in VASP"], "why": "Our set-up doesn't run it."}]}